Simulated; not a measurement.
{"formula": "Bi3AuO7", "space_group": "C222_1", "property": "Mössbauer parameters", "of": {"nucleus": "197Au"}, "method": {"name": "r²SCAN", "program": "dft", "known_error": "Those of linear gold(I) were 11 to 38% too small, and those of square-planar gold(III) up to 1.9 mm/s off, most of all where the measured one is near zero."}, "notes": ["Spin–orbit coupling is left out, which can move the gradients at and beside Bi and Au. In our tests it moved some heavy elements' by next to nothing, and Bi's in Bi₂Se₃ by over half."], "caution": "The crystal's structure or ground state is in some doubt; see the notes after the results.", "structure": {"cell": {"a": 7.748, "b": 10.777, "c": 7.649}, "sites": [["Bi", "4a", 0.0244, 0, 0], ["Bi", "8c", 0.2355, 0.2622, 0.7549], ["Au", "4a", 0.498, 0, 0], ["O", "4b", 0, 0.1332, 0.25], ["O", "4b", 0, 0.569, 0.25], ["O", "4b", 0, 0.8616, 0.25], ["O", "8c", 0.1856, 0.3726, 0.035], ["O", "8c", 0.202, 0.3795, 0.4679]], "relaxed_in": "r²SCAN", "starting_structure": "a calculated one from the Alexandria database"}, "values": {"sites": {"Au": {"isomer_shift_mm_per_s": null, "quadrupole_splitting_mm_per_s": 1.04, "Vzz_1e21_V_per_m2": 9.73, "asymmetry": 0.17, "Vzz_axis": "at 77° to its shortest bond (to O)"}}}, "ground_state": {"method": "r²SCAN", "program": "dft", "energy_above_hull_meV_per_atom": 115, "magnetic_order": "none"}, "notes_on_the_results": {"notes": ["The parameters are for atoms at rest. Velocities are for the γ ray of 77.3 keV. The splitting has the sign of eQVzz, for the ground level's tabulated quadrupole moment Q of +547 mb (Stone, IAEA, INDC(NDS)-0833, 2021).", "At Au the isomer shift comes out as +0.36 mm/s.", "By Löwdin's projections in the DFT code, Au's d orbitals hold 8.63 electrons, and dxy + dx²−y² − (dxz + dyz)/2 − dz² is −0.08, with z along the axis of Vzz. These counts move charge from anions to cations, so they compare only between sites with like neighbours, and to about 0.03 electron. A positive imbalance makes Vzz more positive, but uneven p orbitals, which aren't counted, often outweigh it.", "The isomer shift is against a source in Pt, from the density at the nucleus by a straight line that is fitted to the measured shifts of 12 sites. It misses those by nearly a fifth of their range, so the shift isn't given as a value.", "The remaining notes are on the crystal's structure and ground state.", "The ground state's bands, in r²SCAN, touch or overlap only slightly, and that functional can close a real gap."]}, "run_times": {"this_property": ["r²SCAN single point with electric field gradients (22 atoms, 576 k-points): 2.5 min on 4 vCPUs (Intel Xeon).", "r²SCAN single point with electric field gradients on a coarser k-mesh as a check (22 atoms, 300 k-points): 2.1 min on 4 vCPUs (Intel Xeon).", "r²SCAN single point (22 atoms, 300 k-points): 34 s on 16 vCPUs (AMD EPYC).", "Together these used 27 vCPU-minutes."]}}